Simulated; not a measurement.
{"material": "Al0.75Sc0.25N with As on 4.17% of the anion sites, stress-free", "wanted": "its permittivity, stiffness and piezoelectric constants", "series": ["Wurtzites with 2 As on anion sites, in a cell of 48 formula units, stress-free: the host changes", "Al0.75Sc0.25N with n As on anion sites, in a cell of 48 formula units, stress-free: the number n changes"], "method": "Plane-wave PAW DFT in our DFT code, at 0 K, in a neutral periodic cell of 48 formula units, Al36Sc12N46As2, with a smooth cutoff centred at 570 eV (510 in HSE06). Structures were searched with the learned potential PET-MAD, and relaxed on the forces of r²SCAN+rVV10. The cations are in one fixed quasi-random arrangement. Vacancies and guest anions are on the lowest sites that a search of the stress-free phase found. The cell's a and c are relaxed, and it keeps its hexagonal shape. Values in r²SCAN, PBEsol, LDA and HSE06 are each relaxed again in that functional, on its own lattice. Gaps are between the last filled and the first empty level on four k-points that include Γ, after a search for lower electronic states. Optical permittivities and Born charges are by perturbation theory, on k-points that our DFT code refines. The ions' harmonic response, the stiffness and the Berry phases are by finite differences on the k-point (¼, ¼, ¼), and in HSE06 on those four points.", "definitions": "Permittivities are relative and at fixed strain, stiffnesses are at fixed field, and piezoelectric constants are the proper ones. All are those of one domain, with no part from moving walls, hopping defects or a change of phase. Axis 3 is c, from a cation to the anion that it bonds along c, and the tensors are averaged about it. d33f = e33/C33 and e31f = e31 − e33·C13/C33 are a clamped film's, kt² = e33²/(e33² + ε₀·ε33·C33), and the sound speed is the longitudinal one at open circuit. The effective polar frequency is that at which one vibration with all the Born charges' strength would give the ions' part of the permittivity. The shifts are means along axis 3, for a field or a strain along it, and linearity is tested only there. Coordinations are Hoppe's effective ones.", "known_errors": ["Mean errors of r²SCAN+rVV10 against measurements at room temperature, with marks that were set beforehand: undoped wurtzites' stiffness, 5% on 15 values (mark 10%); undoped wurtzites' piezoelectric constants, 17% on 6 values (mark 20%); undoped wurtzites' static permittivity, 8% on 5 values (mark 15%); AlScN's stiffness, 5% on 14 values (mark 10%) and 8% on 6 changes with doping (mark 50%); AlScN's piezoelectric constants e, 10% on 11 values (mark 20%) and 22% on 2 changes with doping (mark 50%); AlScN's piezoelectric constants d, 13% on 7 values (mark 30%); d33 in wurtzite alloys other than AlScN, 57% on 4 values (mark 30%), which misses; their gain in d33, 37% on 6 changes with doping (mark 50%); AlN alloys' coupling, 36% on 7 values (mark 30%) and 65% on 2 changes with doping (mark 50%), which misses; AlN alloys' sound speed, 6% on 5 values (mark 7%) and 20% on 3 changes with doping (mark 50%); AlN alloys' static permittivity, 19% on 8 values (mark 20%); wurtzites' optical permittivity, 12% on 11 values (mark 10%) and 37% on 5 changes with doping (mark 50%), which misses.", "For AlN and its alloys alone, the sizes were off by these amounts: static permittivity −35 to +15% (9 values); constants e −13 to +24% (14 values); constants d −22 to +28% (9 values); coupling −4 to +94% (7 values); stiffness −16 to +14% (19 values); optical permittivity −6 to −3% (3 values).", "Most alloys' measured values are films' or resonators', and laboratories differ by up to about half, so that error may not all be the method's. Strained films, GaN's piezoelectric constants and hosts other than AlN, GaN and ZnO weren't checked against measurements.", "Against denser k-meshes, in three alloys, the semilocal permittivities, stiffnesses and e33 moved by 0.2% at most, and the shears' e by under 2%.", "In 8 polar cells VASP, along our DFT code's patterns of shifts, differed on average by 12.6% in the ions' part of ε33, 1.2% in e33 and 0.3% in C33.", "In 12 nitride alloys, the standard deviation between two or three quasi-random arrangements was 0 to 8% in e33, 1 to 12% in d33f and 0 to 5% in ε33."], "phases": {"wurtzite": {"static_permittivity_33": {"r²SCAN+rVV10": 12.64, "r²SCAN": 12.69, "PBEsol": 13.75, "LDA": 13.48, "HSE06": 12.5}, "static_permittivity_11": {"r²SCAN+rVV10": 9.76, "r²SCAN": 9.79, "PBEsol": 10.45, "LDA": 10.25, "HSE06": 9.6}, "optical_permittivity_33": {"r²SCAN+rVV10": 5.35, "r²SCAN": 5.33, "PBEsol": 5.9, "LDA": 5.84, "HSE06": 5.11}, "optical_permittivity_11": {"r²SCAN+rVV10": 5.09, "r²SCAN": 5.07, "PBEsol": 5.57, "LDA": 5.51, "HSE06": 4.88}, "e33_C_per_m2": {"r²SCAN+rVV10": 1.98, "r²SCAN": 1.91, "PBEsol": 2.1, "LDA": 2.2, "HSE06": 1.99}, "e31_C_per_m2": {"r²SCAN+rVV10": -0.61, "r²SCAN": -0.59, "PBEsol": -0.65, "LDA": -0.68, "HSE06": -0.6}, "e15_C_per_m2": {"r²SCAN+rVV10": -0.25, "r²SCAN": -0.24, "PBEsol": -0.27, "LDA": -0.28, "HSE06": -0.24}, "d33_pm_per_V": {"r²SCAN+rVV10": 11.1, "r²SCAN": 10.6, "PBEsol": 13.5, "LDA": 13.8, "HSE06": 11.2}, "d31_pm_per_V": {"r²SCAN+rVV10": -4.2, "r²SCAN": -4.0, "PBEsol": -5.1, "LDA": -5.2, "HSE06": -4.2}, "d15_pm_per_V": {"r²SCAN+rVV10": -2.6, "r²SCAN": -2.4, "PBEsol": -3.0, "LDA": -3.0, "HSE06": -2.5}, "d33f_pm_per_V": {"r²SCAN+rVV10": 7.42, "r²SCAN": 7.18, "PBEsol": 8.65, "LDA": 8.73, "HSE06": 7.51}, "e31f_C_per_m2": {"r²SCAN+rVV10": -1.48, "r²SCAN": -1.41, "PBEsol": -1.65, "LDA": -1.76, "HSE06": -1.48}, "thickness_coupling_kt2_percent": {"r²SCAN+rVV10": 11.6, "r²SCAN": 10.9, "PBEsol": 13.0, "LDA": 13.8, "HSE06": 11.9}, "C33_GPa": {"r²SCAN+rVV10": 266, "r²SCAN": 267, "PBEsol": 243, "LDA": 252, "HSE06": 264}, "C11_GPa": {"r²SCAN+rVV10": 316, "r²SCAN": 315, "PBEsol": 296, "LDA": 310, "HSE06": 317}, "C12_GPa": {"r²SCAN+rVV10": 144, "r²SCAN": 141, "PBEsol": 140, "LDA": 149, "HSE06": 143}, "C13_GPa": {"r²SCAN+rVV10": 117, "r²SCAN": 115, "PBEsol": 116, "LDA": 123, "HSE06": 117}, "C44_GPa": {"r²SCAN+rVV10": 97, "r²SCAN": 98, "PBEsol": 89, "LDA": 93, "HSE06": 99}, "sound_speed_along_c_km_per_s": {"r²SCAN+rVV10": 9.35, "r²SCAN": 9.34, "PBEsol": 9.0, "LDA": 9.1, "HSE06": 9.33}, "gap_eV": {"r²SCAN+rVV10": 2.89, "r²SCAN": 2.91, "PBEsol": 2.46, "LDA": 2.42, "HSE06": 3.62}, "lattice_constants_A": {"r²SCAN+rVV10": [3.256, 5.043], "r²SCAN": [3.26, 5.054], "PBEsol": [3.26, 5.038], "LDA": [3.235, 4.992], "HSE06": [3.257, 5.041]}, "what_explains_them_in_r²SCAN+rVV10": {"c_over_a": 1.549, "mean_u": 0.3919, "least_and_most_buckling_of_a_column_A": [0.13, 0.65], "volume_per_cation_site_A3": 23.15, "density_g_per_cm3": 3.445, "by_element": {"Al": {"coordination": 3.8, "bond_A": 1.905, "bader_charge_e": 2.49, "born_charge_11_33_e": [2.64, 2.7], "shift_against_N_pm_per_MV_per_cm": 0.26, "shift_against_N_pm_per_percent_of_strain": 0.98}, "Sc": {"coordination": 3.9, "bond_A": 2.096, "bader_charge_e": 1.88, "born_charge_11_33_e": [3.02, 3.46], "shift_against_N_pm_per_MV_per_cm": 0.45, "shift_against_N_pm_per_percent_of_strain": 1.93}, "N": {"coordination": 3.8, "bond_A": 1.934, "bader_charge_e": -2.34, "born_charge_11_33_e": [-2.77, -2.91]}, "As": {"coordination": 4.3, "bond_A": 2.402, "bader_charge_e": -2.11, "born_charge_11_33_e": [-1.85, -2.42], "shift_against_N_pm_per_MV_per_cm": 0.13, "shift_against_N_pm_per_percent_of_strain": 0.45}}, "largest_shear_stress_that_the_held_shape_leaves_GPa": 2.0, "vacancies'_and_guest_anions'_sites": [{"what": "As", "bonded_sites": ["Al", "Al", "Al", "Sc"]}, {"what": "As", "bonded_sites": ["Al", "Al", "Al", "Sc"]}], "effective_polar_frequency_11_33_per_cm": [595, 501], "ions'_part_of_the_permittivity_33": {"linear": 7.29, "between fields of ±1 MV/cm": 7.26}, "with_the_ions_clamped": {"e33_C_per_m2": -0.49, "C33_GPa": 387}, "ions'_part_of_e33_C_per_m2": {"linear": 2.47, "between strains of ±0.5%": 2.48}}}}, "changes": {"from": "AlN with Sc on 25% of the cation sites, stress-free", "the wurtzite phase's static permittivity along c": {"r²SCAN+rVV10": 0.67, "r²SCAN": 0.71, "PBEsol": 0.95, "LDA": 0.9, "HSE06": 0.64, "methods_agree_on_the_sign": "yes"}, "the wurtzite phase's e33, in C/m²": {"r²SCAN+rVV10": -0.27, "r²SCAN": -0.26, "PBEsol": -0.26, "LDA": -0.29, "HSE06": -0.28, "methods_agree_on_the_sign": "yes"}, "the wurtzite phase's d33 with its plane clamped, in pm/V": {"r²SCAN+rVV10": -1.64, "r²SCAN": -1.48, "PBEsol": -1.9, "LDA": -2.11, "HSE06": -1.69, "methods_agree_on_the_sign": "yes"}, "the wurtzite phase's thickness coupling kt², in %": {"r²SCAN+rVV10": -4.5, "r²SCAN": -4.1, "PBEsol": -5.0, "LDA": -5.7, "HSE06": -4.7, "methods_agree_on_the_sign": "yes"}, "the wurtzite phase's C33, in GPa": {"r²SCAN+rVV10": 18, "r²SCAN": 16, "PBEsol": 19, "LDA": 22, "HSE06": 18, "methods_agree_on_the_sign": "yes"}}, "r²SCAN+rVV10_structure_of_the_wurtzite_phase": {"cell_A": [[9.767, 0.0, 0.0], [0.0, 11.278, 0.0], [0.0, 0.0, 10.087]], "fractional_positions": {"Al": "0.9970 0.0015 0.0007; 0.1602 0.2543 0.0000; 0.9967 0.1603 0.2515; 0.1373 0.4103 0.2589; 0.9899 0.0013 0.5060; 0.1469 0.2533 0.5052; 0.9925 0.1677 0.7553; 0.1531 0.4160 0.7487; 0.9976 0.4985 0.9981; 0.9969 0.6649 0.2547; 0.1269 0.9092 0.2633; 0.9907 0.4984 0.5088; 0.1477 0.7514 0.5123; 0.9885 0.6637 0.7523; 0.1505 0.9166 0.7441; 0.3286 0.2008 0.2733; 0.5322 0.4027 0.2742; 0.5146 0.2459 0.5045; 0.3335 0.5019 0.9659; 0.5054 0.7467 0.9935; 0.5388 0.9109 0.2652; 0.5188 0.7491 0.5125; 0.5125 0.9105 0.7429; 0.8352 0.2463 0.0013; 0.6731 0.1585 0.2597; 0.6788 0.9973 0.5084; 0.8340 0.2479 0.5074; 0.6760 0.1637 0.7515; 0.8382 0.4147 0.7554; 0.6690 0.4977 0.9951; 0.8379 0.7479 0.0030; 0.8373 0.9150 0.2556; 0.6821 0.5018 0.5115; 0.8337 0.7487 0.5047; 0.6797 0.6687 0.7582; 0.8386 0.9135 0.7523", "Sc": "0.1598 0.7478 0.9917; 0.3307 0.0001 0.9502; 0.4991 0.2563 0.0026; 0.3325 0.9928 0.4830; 0.3264 0.1730 0.7242; 0.5084 0.4174 0.7303; 0.3335 0.7234 0.2716; 0.3268 0.4966 0.4805; 0.3324 0.6723 0.7260; 0.6719 0.9950 0.9963; 0.8378 0.4071 0.2468; 0.6703 0.6605 0.2409", "N": "0.9901 0.0012 0.1922; 0.1555 0.2529 0.1958; 0.9943 0.1622 0.4424; 0.1378 0.4095 0.4439; 0.9932 0.0058 0.6929; 0.1394 0.2573 0.6899; 0.9980 0.1668 0.9455; 0.1609 0.4183 0.9386; 0.0018 0.5078 0.1869; 0.1431 0.7569 0.1991; 0.9945 0.6611 0.4470; 0.1405 0.9094 0.4504; 0.9952 0.5016 0.6964; 0.1409 0.7550 0.6987; 0.9841 0.6555 0.9385; 0.1468 0.9214 0.9300; 0.5086 0.2464 0.2184; 0.3285 0.1888 0.4648; 0.5259 0.4105 0.4637; 0.3321 0.9835 0.7025; 0.5191 0.2384 0.6897; 0.3198 0.1828 0.9321; 0.5041 0.4286 0.9347; 0.5152 0.7664 0.1815; 0.3325 0.6904 0.4793; 0.5259 0.9072 0.4518; 0.3161 0.4900 0.6901; 0.5256 0.7503 0.6950; 0.3440 0.6664 0.9358; 0.5070 0.9021 0.9273; 0.6814 0.9996 0.2053; 0.8333 0.2316 0.1902; 0.6744 0.1600 0.4494; 0.8336 0.4119 0.4551; 0.6758 0.9987 0.6985; 0.8334 0.2503 0.6964; 0.6762 0.1709 0.9384; 0.8355 0.4113 0.9477; 0.6660 0.4849 0.1831; 0.8451 0.7559 0.1930; 0.6727 0.6620 0.4502; 0.8356 0.9126 0.4468; 0.6897 0.5099 0.6981; 0.8350 0.7524 0.6939; 0.6737 0.6644 0.9511; 0.8473 0.9072 0.9400", "As": "0.3331 0.0014 0.2059; 0.3395 0.5074 0.2070"}}, "run_times": ["one phase's search with PET-MAD, and its r²SCAN+rVV10 relaxations in our DFT code, 2 runs (96 atoms): 850 to 1,730 s each on 8 vCPUs (Intel Xeon).", "r²SCAN+rVV10 relaxations and responses to fields and strains, for 1 phase, in our DFT code (96 atoms): 1,019 s on 16 vCPUs (Intel Xeon 6975P-C).", "the phases relaxed again in r²SCAN, in our DFT code, with steps from PET-MAD (96 atoms): 80 s on 8 vCPUs (Intel Xeon).", "r²SCAN relaxations and responses to fields and strains, for 1 phase, in our DFT code (96 atoms): 444 s on 16 vCPUs (AMD EPYC).", "the phases relaxed again in PBEsol, in our DFT code, with steps from PET-MAD (96 atoms): 44 s on 8 vCPUs (Intel Xeon).", "PBEsol relaxations and responses to fields and strains, for 1 phase, in our DFT code (96 atoms): 443 s on 16 vCPUs (Intel Xeon).", "the phases relaxed again in LDA, in our DFT code, with steps from PET-MAD (96 atoms): 97 s on 8 vCPUs (Intel Xeon).", "LDA relaxations and responses to fields and strains, for 1 phase, in our DFT code (96 atoms): 422 s on 16 vCPUs (Intel Xeon 6975P-C).", "HSE06 relaxations and responses to fields and strains, for 1 phase, in our DFT code (96 atoms): 12,843 s on 16 vCPUs (Intel Xeon)."]}